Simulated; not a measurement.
{"formula": "SrPtZn11", "space_group": "C2/m", "property": "optical response and colour of a metal", "method": {"name": "r²SCAN", "program": "dft", "known_error": "In our tests on 21 metals, its reflectance near 633 nm missed the measured one by 4 percentage points in the median, but by 19 to 28 in copper, TiN and AuAl₂, and in an earlier test by 38 in VN."}, "notes": ["The spectrum is that of independent particles, without local fields or spin–orbit coupling. The free electrons' damping isn't calculated, but taken as 0.1 eV. The transitions between bands are smeared by 0.1 eV, and their lifetimes, which would smooth peaks and dips, are left out.", "A reflectance is a flat surface's at normal incidence, and the colour is that of its mirror reflection in daylight. They and ε are means over polarisations. The film is free-standing and has that mean ε, and the sunlight is AM1.5G. The sphere is far smaller than the wavelength, and a value for a range is a mean over photon energy.", "The lowest plasmon is taken as the first energy at which ε₁ rises through zero with an ε₂ under 2, or under 5 if that zero is sharp. The strongest peak of energy loss can lie far higher. Over 8 eV ε₁ often grazes zero, so the plasmon can be many eV wide, and another zero could have counted. Its energy hasn't been tested against measurement."], "values": {"unscreened_plasma_energy_of_free_electrons_eV": 5.38, "least_unscreened_plasma_energy_over_polarisations_eV": 4.48, "polarisation_of_plasmon_and_onset": "in the direction in which the crystal conducts best", "lowest_plasmon_eV": 12.05, "interband_onset_eV": null, "reflectance_percent": {"450 nm": 65, "550 nm": 67, "633 nm": 70, "650 nm": 70}, "permittivity_at_633_nm": {"ε1": -14, "ε2": 20}, "interband_ε2": {"0.5 eV": 134, "0.75 eV": 77, "1 eV": 47, "1.25 eV": 34, "1.5 eV": 27, "2 eV": 20, "3 eV": 12, "5 eV": 4.9}, "plasmonic_quality_−ε1/ε2_at_633_nm": 0.67, "colour_CIELAB": {"L*": 86, "a*": 1, "b*": 2, "C*": 2}, "sunlight_absorbed_by_an_opaque_piece_percent": 26, "daylight_through_a_10_nm_film_percent": 21, "width_of_hyperbolic_range_eV": 0.0, "absorption_of_a_small_sphere_in_water_um2_per_um3": {"400 to 700 nm": 14, "700 to 1350 nm": 3.0}, "mean_interband_ε2_from_800_to_2500_nm": 57}, "structure": {"cell": {"a": 5.111, "b": 12.836, "c": 6.821, "beta": 111.65}, "sites": [["Sr", "2a", 0, 0, 0], ["Pt", "2c", 0, 0, 0.5], ["Zn", "2d", 0, 0.5, 0.5], ["Zn", "4e", 0.25, 0.25, 0], ["Zn", "8j", 0.1159, 0.3822, 0.2305], ["Zn", "8j", 0.1692, 0.1772, 0.3582]], "relaxed_in": "r²SCAN", "starting_structure": "a calculated one from the Alexandria database"}, "ground_state": {"method": "r²SCAN", "program": "dft", "energy_above_hull_meV_per_atom": 70, "magnetic_order": "none"}, "notes_on_the_results": {"notes": ["The free electrons' plasma energy is 5.38 eV (6.4 at 3° from a, 5.1 nearly perpendicular to the ab plane and 4.5 along b). The plasmon is given for light polarised in the direction in which the crystal conducts best. With the transitions between bands, the lowest plasmon lies at 12.05 eV, where that polarisation's ε₁ rises through zero and ε₂, with the free electrons' part, is 0.97.", "For light polarised in the direction in which the crystal conducts best, the ε₂ of the transitions between bands is already over 1 at 0.3 eV, the lowest energy that is looked at, so no onset is given. A clear window, in which it stays under 1 just above the plasmon, is looked for only where the plasmon lies under 5 eV.", "At 633 nm, by axis, ε is −18 + 16i nearly perpendicular to the bc plane, −12 + 23i at 5° from c and −11 + 22i along b. Depending on the polarisation, the reflectance runs from 66 to 76%, a contrast of 10 points.", "The absorption of a small sphere of it in water has no strong, clear peak between 0.5 and 5 eV, but rises to 103 μm² per μm³ by 5 eV. The sphere's plasmon needs ε₁ near −3.5 and a small ε₂."]}, "run_times": {"this_property": ["r²SCAN single point with independent-particle optics (13 atoms, 375 k-points, 155 bands, k·p interpolation between the k-points): 89 s on 16 vCPUs (AMD EPYC)."]}}